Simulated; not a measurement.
{"material": "AlAs₀.₅₆₂₅P₀.₂₅Sb₀.₁₈₇₅/Ge on Ge(110)", "family": "junctions between semiconductors of different families", "design": {"substrate": "Ge", "face": "110", "first": "AlAs0.5625P0.25Sb0.1875", "second": "Ge"}, "junction": "AlAs₀.₅₆₂₅P₀.₂₅Sb₀.₁₈₇₅/Ge on Ge(110)", "substrate": "Ge", "face": "110", "method": "VASP. Each layer is strained to the substrate's lattice and relaxed in r²SCAN+rVV10. Its band edges are HSE06's, plus the shift that spin–orbit coupling gives the valence edge in r²SCAN. A superlattice of the two, relaxed in r²SCAN, lines them up. An alloy's conduction edge is the centre of its lowest unfolded valley. Its valence edge comes from the centre of its cell's three top levels, split again by the standard three-band formula, with its parents' calculated splitting under this strain and the cell's own strength of spin–orbit coupling.", "check_against_measurements": {"summary": "Against 14 measured junctions between families, the barrier for holes missed by 0.38 eV on average and by up to 0.75. Ten have germanium or its tin alloy as one side, six of them from one laboratory, and all ten steps came out too large in size. Only two join a III–V to a II–VI, and both came out about 0.2 eV too small. The other two, with silicon and copper chloride, came out 0.6 eV too small, and silicon-rich layers were left out of these rules after that was seen. Ten were measured on (001), where the offset depends on the interface's make-up, and all were calculated on (110). Barriers for electrons missed by 0.34 on average, their changes were no better than predicting none, and the gaps weren't scored.", "properties": {"barrier for holes": {"bar": "missed, with values 0.38 eV off on average against a bar of 0.34, though its error in a change is 0.17 where predicting no change has 0.49", "least_change_taken_as_resolved": "0.65 eV"}}, "failed": {"barrier for electrons": "an error in a change of 0.34 eV, against a bar of 0.17 and 0.33 for predicting no change"}}, "limits": "The atoms are at rest and the interfaces abrupt. Each layer is taken as coherent and uniform, whether or not it could be grown so. This method's gaps are mostly too small, by up to about 0.3 eV in cubic III–V compounds, 0.5 in cubic II–VI ones and 0.9 in ZnO, so it can close a narrow gap that is really open. Real interfaces between families mix and dope each other, which is left out. Against the centre of the top levels in cells of 256 atoms, in r²SCAN without spin–orbit coupling, an alloy's valence edge was mostly within 0.04 eV, but up to 0.12 too low in alloys of very unlike anions, whose highest, partly localised level lay up to 0.18 above it. The small cell also mixes the valleys, so the conduction edge can lie 0.3 eV above the cell's lowest level, and is then uncertain by about 0.1.", "definition": "A barrier is the step in energy that a carrier meets in passing from the first layer into the second, as the mean of the superlattice's two interfaces. For electrons it is the second layer's conduction edge less the first's, and for holes the first layer's valence edge less the second's.", "barriers_eV": {"HSE06": {"electrons": 0.104, "holes": -0.953}, "HSE06 with spin–orbit coupling": {"electrons": 0.104, "holes": -0.945}}, "alignment_as_calculated": "of type II, with electrons in the first layer and holes in the second, whose edges lie 0.61 eV apart (within the method's error of touching), though its smaller barrier is near enough to zero for the method's error to change the type", "first_layer": {"material": "AlAs0.5625P0.25Sb0.1875", "cell": "one special quasirandom structure of 32 atoms", "unstrained_a_by_Vegards_law_A": 5.709, "mean_strain_in_plane_percent": -1.03, "strain_along_growth_axis_percent": 0.6, "mean_tensile_stress_in_plane_GPa": -1.6, "mean_bond_lengths_A": {"Al–As": 2.451, "Al–P": 2.392, "Al–Sb": 2.592}, "band_gap_eV": {"HSE06": 1.661, "HSE06 with spin–orbit coupling": 1.558}, "HSE06_valleys_above_conduction_edge_eV": {"X": [0.03, 0.1, 0.0], "Δ": [0.19, 0.22, 0.12], "L": [1.01, 1.01, 0.85, 0.85], "Γ": [1.07]}, "splitting_of_top_two_valence_bands_from_its_parents_under_this_strain_eV": 0.083, "small_cells_own_highest_level_above_the_valence_edge_eV": 0.034, "structure_before_relaxing": {"cell_A": [[7.99, 0.0, 0.0], [0.0, 11.3, 0.0], [0.0, 0.0, 8.124]], "symbols": ["Al", "As", "Al", "As", "Al", "P", "Al", "As", "Al", "As", "Al", "As", "Al", "As", "Al", "P", "Al", "Sb", "Al", "As", "Al", "P", "Al", "Sb", "Al", "As", "Al", "As", "Al", "P", "Al", "Sb"], "positions_A": [[0.0, 0.0, 1.016], [0.0, 1.412, 3.047], [1.998, 2.825, 3.047], [1.998, 4.238, 1.016], [0.0, 0.0, 5.078], [0.0, 1.412, 7.109], [1.998, 2.825, 7.109], [1.998, 4.238, 5.078], [0.0, 5.65, 1.016], [0.0, 7.062, 3.047], [1.998, 8.475, 3.047], [1.998, 9.888, 1.016], [0.0, 5.65, 5.078], [0.0, 7.062, 7.109], [1.998, 8.475, 7.109], [1.998, 9.888, 5.078], [3.995, 0.0, 1.016], [3.995, 1.412, 3.047], [5.993, 2.825, 3.047], [5.993, 4.238, 1.016], [3.995, 0.0, 5.078], [3.995, 1.412, 7.109], [5.993, 2.825, 7.109], [5.993, 4.238, 5.078], [3.995, 5.65, 1.016], [3.995, 7.062, 3.047], [5.993, 8.475, 3.047], [5.993, 9.888, 1.016], [3.995, 5.65, 5.078], [3.995, 7.062, 7.109], [5.993, 8.475, 7.109], [5.993, 9.888, 5.078]]}, "structure_after_relaxing": {"cell_A": [[7.99, 0.0, 0.0], [0.0, 11.3, 0.0], [0.0, 0.0, 8.122]], "symbols": ["Al", "As", "Al", "As", "Al", "P", "Al", "As", "Al", "As", "Al", "As", "Al", "As", "Al", "P", "Al", "Sb", "Al", "As", "Al", "P", "Al", "Sb", "Al", "As", "Al", "As", "Al", "P", "Al", "Sb"], "positions_A": [[0.03, 0.005, 0.957], [0.057, 1.382, 3.02], [1.917, 2.953, 3.036], [1.99, 4.244, 0.976], [0.135, 0.072, 5.135], [0.041, 1.394, 7.135], [1.989, 2.784, 7.134], [1.99, 4.244, 5.125], [0.026, 5.657, 0.989], [0.043, 7.073, 3.015], [2.001, 8.561, 3.074], [1.987, 9.857, 0.983], [0.093, 5.754, 5.096], [0.04, 7.073, 7.135], [2.021, 8.485, 7.088], [1.98, 9.864, 5.119], [3.975, -0.066, 0.878], [3.966, 1.387, 3.03], [6.101, 2.835, 2.938], [5.999, 4.253, 0.958], [3.849, 0.004, 5.234], [3.951, 1.403, 7.144], [5.997, 2.669, 7.188], [5.996, 4.24, 5.11], [3.963, 5.671, 0.966], [3.95, 7.066, 3.019], [5.988, 8.422, 2.942], [6.008, 9.87, 0.969], [3.899, 5.766, 5.127], [3.946, 7.066, 7.136], [5.956, 8.343, 7.194], [6.001, 9.869, 5.104]]}}, "second_layer": {"material": "Ge", "cell": "four atoms", "unstrained_a_by_Vegards_law_A": 5.65, "mean_strain_in_plane_percent": 0.0, "strain_along_growth_axis_percent": -0.0, "mean_tensile_stress_in_plane_GPa": -0.1, "mean_bond_lengths_A": {"Ge–Ge": 2.447}, "band_gap_eV": {"HSE06": 0.812, "HSE06 with spin–orbit coupling": 0.716}, "HSE06_valleys_above_conduction_edge_eV": {"L": [-0.0, -0.0, 0.0, 0.0], "Γ": [0.09], "Δ": [0.24, 0.24, 0.24], "X": [0.44, 0.44, 0.44]}, "r2SCAN_splitting_of_top_two_valence_bands_eV": 0.0, "structure_before_relaxing": {"cell_A": [[3.995, 0.0, 0.0], [0.0, 5.65, 0.0], [0.0, 0.0, 3.995]], "symbols": ["Ge", "Ge", "Ge", "Ge"], "positions_A": [[0.0, 0.0, 0.999], [0.0, 1.412, 2.996], [1.998, 2.825, 2.996], [1.998, 4.238, 0.999]]}, "structure_after_relaxing": {"cell_A": [[3.995, 0.0, 0.0], [0.0, 5.65, 0.0], [0.0, 0.0, 3.995]], "symbols": ["Ge", "Ge", "Ge", "Ge"], "positions_A": [[0.0, 0.0, 0.999], [0.0, 1.412, 2.996], [1.998, 2.825, 2.996], [1.998, 4.238, 0.999]]}}, "superlattice_before_relaxing": {"cell_A": [[7.99, 0.0, 0.0], [0.0, 11.3, 0.0], [0.0, 0.0, 32.225]], "symbols": ["Al", "As", "Al", "As", "Al", "P", "Al", "As", "Al", "As", "Al", "As", "Al", "As", "Al", "P", "Al", "Sb", "Al", "As", "Al", "P", "Al", "Sb", "Al", "As", "Al", "As", "Al", "P", "Al", "Sb", "Al", "As", "Al", "As", "Al", "P", "Al", "As", "Al", "As", "Al", "As", "Al", "As", "Al", "P", "Al", "Sb", "Al", "As", "Al", "P", "Al", "Sb", "Al", "As", "Al", "As", "Al", "P", "Al", "Sb", "Ge", "Ge", "Ge", "Ge", "Ge", "Ge", "Ge", "Ge", "Ge", "Ge", "Ge", "Ge", "Ge", "Ge", "Ge", "Ge", "Ge", "Ge", "Ge", "Ge", "Ge", "Ge", "Ge", "Ge", "Ge", "Ge", "Ge", "Ge", "Ge", "Ge", "Ge", "Ge", "Ge", "Ge", "Ge", "Ge", "Ge", "Ge", "Ge", "Ge", "Ge", "Ge", "Ge", "Ge", "Ge", "Ge", "Ge", "Ge", "Ge", "Ge", "Ge", "Ge", "Ge", "Ge", "Ge", "Ge", "Ge", "Ge", "Ge", "Ge", "Ge", "Ge", "Ge", "Ge"], "positions_A": [[0.03, 0.005, 0.957], [0.057, 1.382, 3.02], [1.917, 2.953, 3.036], [1.99, 4.244, 0.976], [0.135, 0.072, 5.135], [0.041, 1.394, 7.135], [1.989, 2.784, 7.134], [1.99, 4.244, 5.125], [0.026, 5.657, 0.989], [0.043, 7.073, 3.015], [2.001, 8.561, 3.074], [1.987, 9.857, 0.983], [0.093, 5.754, 5.096], [0.04, 7.073, 7.135], [2.021, 8.485, 7.088], [1.98, 9.864, 5.119], [3.975, 11.234, 0.878], [3.966, 1.387, 3.03], [6.101, 2.835, 2.938], [5.999, 4.253, 0.958], [3.849, 0.004, 5.234], [3.951, 1.403, 7.144], [5.997, 2.669, 7.188], [5.996, 4.24, 5.11], [3.963, 5.671, 0.966], [3.95, 7.066, 3.019], [5.988, 8.422, 2.942], [6.008, 9.87, 0.969], [3.899, 5.766, 5.127], [3.946, 7.066, 7.136], [5.956, 8.343, 7.194], [6.001, 9.869, 5.104], [0.03, 0.005, 9.08], [0.057, 1.382, 11.143], [1.917, 2.953, 11.158], [1.99, 4.244, 9.099], [0.135, 0.072, 13.258], [0.041, 1.394, 15.257], [1.989, 2.784, 15.256], [1.99, 4.244, 13.247], [0.026, 5.657, 9.111], [0.043, 7.073, 11.138], [2.001, 8.561, 11.196], [1.987, 9.857, 9.105], [0.093, 5.754, 13.219], [0.04, 7.073, 15.257], [2.021, 8.485, 15.21], [1.98, 9.864, 13.242], [3.975, 11.234, 9.001], [3.966, 1.387, 11.152], [6.101, 2.835, 11.061], [5.999, 4.253, 9.08], [3.849, 0.004, 13.356], [3.951, 1.403, 15.266], [5.997, 2.669, 15.311], [5.996, 4.24, 13.232], [3.963, 5.671, 9.088], [3.95, 7.066, 11.141], [5.988, 8.422, 11.065], [6.008, 9.87, 9.092], [3.899, 5.766, 13.249], [3.946, 7.066, 15.258], [5.956, 8.343, 15.316], [6.001, 9.869, 13.226], [7.99, 0.0, 17.243], [7.99, 1.412, 19.241], [1.998, 2.825, 19.241], [1.998, 4.238, 17.243], [7.99, 0.0, 21.238], [7.99, 1.412, 23.236], [1.998, 2.825, 23.236], [1.998, 4.238, 21.238], [7.99, 0.0, 25.234], [7.99, 1.412, 27.231], [1.998, 2.825, 27.231], [1.998, 4.238, 25.234], [7.99, 0.0, 29.229], [7.99, 1.412, 31.226], [1.998, 2.825, 31.226], [1.998, 4.238, 29.229], [7.99, 5.65, 17.243], [7.99, 7.062, 19.241], [1.998, 8.475, 19.241], [1.998, 9.888, 17.243], [7.99, 5.65, 21.238], [7.99, 7.062, 23.236], [1.998, 8.475, 23.236], [1.998, 9.888, 21.238], [7.99, 5.65, 25.234], [7.99, 7.062, 27.231], [1.998, 8.475, 27.231], [1.998, 9.888, 25.234], [7.99, 5.65, 29.229], [7.99, 7.062, 31.226], [1.998, 8.475, 31.226], [1.998, 9.888, 29.229], [3.995, 0.0, 17.243], [3.995, 1.412, 19.241], [5.993, 2.825, 19.241], [5.993, 4.238, 17.243], [3.995, 0.0, 21.238], [3.995, 1.412, 23.236], [5.993, 2.825, 23.236], [5.993, 4.238, 21.238], [3.995, 0.0, 25.234], [3.995, 1.412, 27.231], [5.993, 2.825, 27.231], [5.993, 4.238, 25.234], [3.995, 0.0, 29.229], [3.995, 1.412, 31.226], [5.993, 2.825, 31.226], [5.993, 4.238, 29.229], [3.995, 5.65, 17.243], [3.995, 7.062, 19.241], [5.993, 8.475, 19.241], [5.993, 9.888, 17.243], [3.995, 5.65, 21.238], [3.995, 7.062, 23.236], [5.993, 8.475, 23.236], [5.993, 9.888, 21.238], [3.995, 5.65, 25.234], [3.995, 7.062, 27.231], [5.993, 8.475, 27.231], [5.993, 9.888, 25.234], [3.995, 5.65, 29.229], [3.995, 7.062, 31.226], [5.993, 8.475, 31.226], [5.993, 9.888, 29.229]]}, "superlattice_after_relaxing": {"cell_A": [[7.99, 0.0, 0.0], [0.0, 11.3, 0.0], [0.0, 0.0, 32.225]], "symbols": ["Al", "As", "Al", "As", "Al", "P", "Al", "As", "Al", "As", "Al", "As", "Al", "As", "Al", "P", "Al", "Sb", "Al", "As", "Al", "P", "Al", "Sb", "Al", "As", "Al", "As", "Al", "P", "Al", "Sb", "Al", "As", "Al", "As", "Al", "P", "Al", "As", "Al", "As", "Al", "As", "Al", "As", "Al", "P", "Al", "Sb", "Al", "As", "Al", "P", "Al", "Sb", "Al", "As", "Al", "As", "Al", "P", "Al", "Sb", "Ge", "Ge", "Ge", "Ge", "Ge", "Ge", "Ge", "Ge", "Ge", "Ge", "Ge", "Ge", "Ge", "Ge", "Ge", "Ge", "Ge", "Ge", "Ge", "Ge", "Ge", "Ge", "Ge", "Ge", "Ge", "Ge", "Ge", "Ge", "Ge", "Ge", "Ge", "Ge", "Ge", "Ge", "Ge", "Ge", "Ge", "Ge", "Ge", "Ge", "Ge", "Ge", "Ge", "Ge", "Ge", "Ge", "Ge", "Ge", "Ge", "Ge", "Ge", "Ge", "Ge", "Ge", "Ge", "Ge", "Ge", "Ge", "Ge", "Ge", "Ge", "Ge", "Ge", "Ge"], "positions_A": [[0.016, -0.041, 1.031], [0.069, 1.302, 3.095], [1.914, 2.879, 3.046], [1.98, 4.226, 1.005], [0.138, -0.005, 5.187], [0.04, 1.325, 7.168], [1.991, 2.707, 7.146], [1.993, 4.165, 5.139], [0.013, 5.661, 1.004], [0.052, 7.0, 3.071], [2.001, 8.486, 3.112], [1.982, 9.801, 1.021], [0.093, 5.669, 5.131], [0.038, 7.0, 7.157], [2.023, 8.409, 7.105], [1.983, 9.795, 5.149], [3.99, 11.162, 0.896], [3.956, 1.303, 3.055], [6.106, 2.727, 2.942], [6.012, 4.221, 1.01], [3.848, -0.066, 5.267], [3.954, 1.331, 7.174], [5.998, 2.598, 7.195], [5.993, 4.158, 5.104], [3.983, 5.628, 1.048], [3.943, 6.994, 3.099], [5.99, 8.318, 2.954], [6.018, 9.797, 0.994], [3.898, 5.685, 5.178], [3.949, 6.995, 7.167], [5.956, 8.274, 7.196], [6.0, 9.799, 5.1], [0.029, -0.068, 9.099], [0.055, 1.312, 11.151], [1.916, 2.877, 11.152], [1.991, 4.172, 9.101], [0.138, -0.016, 13.25], [0.044, 1.337, 15.223], [1.992, 2.739, 15.245], [1.985, 4.176, 13.224], [0.024, 5.581, 9.128], [0.04, 7.0, 11.148], [2.002, 8.48, 11.182], [1.988, 9.789, 9.109], [0.093, 5.685, 13.231], [0.038, 7.036, 15.269], [2.037, 8.464, 15.207], [1.978, 9.78, 13.208], [3.977, 11.166, 9.031], [3.969, 1.314, 11.192], [6.102, 2.765, 11.064], [5.998, 4.179, 9.083], [3.847, -0.094, 13.387], [3.948, 1.338, 15.282], [5.994, 2.596, 15.314], [5.998, 4.17, 13.236], [3.966, 5.595, 9.105], [3.952, 6.994, 11.144], [5.987, 8.348, 11.061], [6.007, 9.8, 9.094], [3.897, 5.684, 13.241], [3.942, 7.011, 15.228], [5.937, 8.297, 15.348], [6.005, 9.784, 13.227], [8.0, 0.021, 17.216], [7.982, 1.507, 19.188], [2.0, 2.913, 19.24], [2.002, 4.232, 17.193], [7.988, 0.08, 21.194], [7.991, 1.491, 23.204], [1.997, 2.908, 23.23], [1.994, 4.321, 21.233], [7.991, 0.082, 25.212], [7.992, 1.494, 27.214], [1.999, 2.908, 27.23], [1.997, 4.32, 25.23], [7.991, 0.104, 29.227], [7.984, 1.44, 31.281], [1.997, 2.841, 31.185], [2.001, 4.327, 29.232], [7.997, 5.624, 17.275], [7.981, 7.145, 19.206], [1.994, 8.559, 19.209], [2.011, 9.921, 17.18], [7.989, 5.737, 21.215], [7.991, 7.144, 23.216], [1.996, 8.558, 23.225], [1.995, 9.96, 21.218], [7.991, 5.734, 25.214], [7.992, 7.144, 27.212], [1.997, 8.562, 27.237], [1.997, 9.967, 25.228], [7.992, 5.734, 29.206], [7.984, 7.084, 31.233], [1.991, 8.472, 31.171], [2.001, 9.99, 29.237], [3.984, 0.046, 17.273], [4.001, 1.513, 19.231], [5.987, 2.936, 19.247], [5.982, 4.222, 17.174], [3.994, 0.074, 21.211], [3.993, 1.491, 23.207], [5.991, 2.905, 23.234], [5.994, 4.324, 21.246], [3.994, 0.08, 25.204], [3.994, 1.496, 27.192], [5.992, 2.906, 27.225], [5.993, 4.32, 25.229], [3.996, 0.11, 29.193], [4.004, 1.439, 31.239], [5.996, 2.864, 31.173], [5.991, 4.33, 29.217], [3.98, 5.667, 17.209], [4.001, 7.151, 19.182], [5.993, 8.582, 19.238], [5.978, 9.916, 17.194], [3.994, 5.734, 21.196], [3.993, 7.143, 23.206], [5.993, 8.554, 23.236], [5.993, 9.963, 21.244], [3.994, 5.734, 25.213], [3.994, 7.145, 27.218], [5.994, 8.559, 27.228], [5.993, 9.968, 25.228], [3.996, 5.745, 29.226], [4.005, 7.083, 31.275], [6.002, 8.493, 31.141], [5.991, 9.993, 29.213]]}, "run_times": ["r²SCAN+rVV10 relaxation of a strained layer in VASP, 2 runs (4 to 32 atoms): 65 to 1,325 s each on 16 vCPUs (AMD EPYC, Intel Xeon).", "r²SCAN and HSE06 levels of a strained layer in VASP, 2 runs (4 to 32 atoms): 246 to 615 s each on 16 vCPUs (AMD EPYC, Intel Xeon).", "r²SCAN levels of a strained layer, without and with spin–orbit coupling, in VASP, 2 runs (4 to 32 atoms): 62 to 369 s each on 16 vCPUs (AMD EPYC, Intel Xeon).", "r²SCAN relaxation of the superlattice in VASP (128 atoms): 1,423 s on 60 vCPUs (AMD EPYC)."]}